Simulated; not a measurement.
{"formula": "CdSO4", "space_group": "Cmcm", "property": "orbital make-up of the electronic states", "method": {"name": "r²SCAN, with Löwdin's projections of the states", "program": "our DFT code", "known_error": "In our tests on 61 crystals, our DFT code and VASP agreed within 0.05 eV on a centre and 1 point on a share nine times in ten, but another choice of orbitals often changes a share by 10 to 60% of itself, and typically moves a centre by 0.1 eV, or by 0.3 for an early metal's d and 0.7 for a metal's p."}, "notes": ["Our DFT code projects the states on free atoms' orbitals, made orthogonal by Löwdin's method, and our own script averages over energy, so counts and shares are approximate.", "A shell's centre is the mean energy of the middle 80% of its filled states, over all its element's atoms, and its marks are the means around their 10% and 90% points. Its count includes its share of the bonds, so a formally empty shell has one too.", "What a shell has below the lowest energy that is counted, as in the 2s bands of N, O and F, is left out, so its count can be short.", "In our tests against measurement (in arXiv:1505.05245 and arXiv:2007.11150), r²SCAN put the d states of Zn and Cd 1.6 to 3.2 eV too high.", "Energies are from the valence-band top, and states are counted down to −12 eV, or −17 for Cd 4d. A shell may have gaps between its marks, so its centre is a mean and needn't be a level. Weight in a distant band can pull a mark far out, and the centre too.", "The shares of the highest filled and the lowest empty state are means over any states that are degenerate with them. Those within 0.3 eV can differ, since a flatter band nearby can outweigh that state.", "The remaining notes are on the crystal's structure and ground state.", "The gap in r²SCAN is typically 20 to 30% too narrow, by our tests."], "caution": "Some of these results are doubtful; see the notes after them.", "structure": {"cell": {"a": 5.346, "b": 8.223, "c": 7.178}, "sites": [["Cd", "4a", 0, 0, 0], ["S", "4c", 0, 0.36, 0.25], ["O", "8f", 0, 0.2644, 0.0783], ["O", "8g", 0.2274, 0.4673, 0.25]], "relaxed_in": "r²SCAN", "starting_structure": "a calculated one from the Materials Project"}, "values": {"filled_shells": {"Cd 4d": {"electrons_per_atom": 10.0, "centre_eV": -6.18, "lower_mark_eV": -7.4, "upper_mark_eV": -4.4}, "S 3p": {"electrons_per_atom": 1.2, "centre_eV": -6.27, "lower_mark_eV": -7.7, "upper_mark_eV": -3.6}, "O 2p": {"electrons_per_atom": 5.0, "centre_eV": -3.13, "lower_mark_eV": -7.5, "upper_mark_eV": -0.6}}, "shares_within_0.3_eV_of_the_valence_band_top_percent": {"O 2p": 94, "Cd 4d": 6, "the rest": 1}, "shares_within_0.3_eV_of_the_conduction_band_bottom_percent": {"O 2p": 3, "S 3p": 2, "the rest": 95}, "shares_of_the_highest_filled_state_percent": {"O 2p": 95, "Cd 4d": 5, "the rest": 1}, "shares_of_the_lowest_empty_state_percent": {"S 3p": 2, "O 2p": 1, "the rest": 97}}, "ground_state": {"method": "r²SCAN", "program": "our DFT code", "energy_above_hull_meV_per_atom": 0, "magnetic_order": "none"}, "notes_on_the_results": {"notes": ["The rest of the states lies in shells that aren't named, such as most elements' outer s, or in no orbital, as between the atoms. At the conduction-band bottom it is so large that the named shells are a poor description. Most metals' empty p shells aren't projected on, so their neighbours' counts and shares take in part of that weight."]}, "run_times": {"this_property": ["Our DFT code, r²SCAN single point with density of states (12 atoms, 144 k-points, 1,352-point k-mesh for the density of states): 14 s on 16 vCPUs (AMD EPYC)."]}}